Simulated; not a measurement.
{"formula": "Y12Fe6Sn", "space_group": "Im-3", "property": "magnetocrystalline anisotropy and orbital moments", "method": {"name": "r²SCAN with spin–orbit coupling, by second variation with a local stand-in for r²SCAN's exchange–correlation kernel in the spins' response", "program": "dft", "known_error": "We haven't tested its orbital moments against measurements."}, "notes": ["Orbital moments are means over a site's atoms, within atomic spheres, in second variation, and positive where parallel to the atom's spin.", "The finest k-mesh has 125 points, with 254 empty bands and a smearing of 0.1 eV.", "The remaining notes are on the crystal's structure and ground state.", "r²SCAN puts the magnetic metals Cr, Fe and Co too low in energy beside many of their compounds, so one that has been made can seem unstable, most of all where that element is among its competing phases.", "r²SCAN can give a metal moments that are too large, or that the real one lacks, and can choose the wrong order."], "structure": {"cell": {"a": 9.835}, "sites": [["Y", "24g", 0, 0.1941, 0.297], ["Fe", "12e", 0.1108, 0, 0.5], ["Sn", "2a", 0, 0, 0]], "relaxed_in": "r²SCAN", "starting_structure": "a calculated one from the Alexandria database"}, "values": {"anisotropy_constant_MJ_per_m3": null, "spin_magnetisation_T": 0.22, "orbital_moments_μB": {"spins along a": {"Y": -0.003, "Fe": 0.04}}}, "ground_state": {"method": "r²SCAN", "program": "dft", "energy_above_hull_meV_per_atom": 94, "magnetic_order": "ferromagnetic"}, "notes_on_the_results": {"notes": ["Spin–orbit coupling is added to the collinear state by second variation. In r²SCAN the spin moments within atomic spheres are Y −0.15, Fe 2.24, Sn 0.03 μB.", "The crystal and its order are cubic, so to second order in the coupling no direction is favoured. The fourth-order constant that is left isn't calculated. In a metal it is usually some hundredths of a MJ/m³, but can be much more where an atom has a large orbital moment."]}, "run_times": {"this_property": ["r²SCAN single point with force-theorem magnetic anisotropy (19 atoms, 5×5×5 k-mesh, spin-polarised): 49 s on 16 vCPUs (AMD EPYC)."]}}